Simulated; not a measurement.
{"material": "amorphous Si₇₅H₂₀C₅ at 2.280 g/cm³", "family": "covalent amorphous films", "design": {"base": "Si", "second": "C", "second_percent": 5, "third": "H", "third_percent": 20, "fourth": null, "fourth_percent": 0, "packing": 101}, "nominal_atomic_percent": {"C": 5.0, "H": 20.0, "Si": 75.0}, "method": "One cell of this glass, which learned potentials quenched from the melt and DFT then relaxed. One cell's values scatter about the glass's. Springs hindered gas molecules from forming while it was hot, and where there is Si they also hinder any O from bonding to C or H. The density is an input. So fast a quench leaves far more dangling bonds than a real film has, and the composition may really crystallise or unmix. VASP then calculated the cells in r²SCAN+rVV10 at one k-point, without spin. A cell counts as relaxed if no force is over 0.15 eV/Å. A learned potential proposes how the ions follow a strain or a field, and directions in which it slides are pinned. That can leave one cell's modulus a fifth too high. The moduli are Voigt's averages, an upper bound. Neighbours are counted within 0.4 Å of the sum of their covalent radii but not across four-membered rings, and their means are over the atoms other than hydrogen. The mean bond length averages each kind of bond's median, and leaves out bonds to hydrogen. The formation energy is from the elements' crystals and molecules, whose runs had their own cutoff and k-meshes, with no correction. The electrons' responses are plain r²SCAN's. The spectrum is of independent electrons on a finer mesh, with the empty bands raised by HSE06's shift. The index is at 633 nm, from ε∞ in a finite field, with that spectrum's dispersion. A defect's absorption can pull a cell's index below √ε∞.", "check_against_measurements": {"summary": "Against measurements on deposited films, at their measured densities, this method's mean error, and its root-mean-square error in a change, were: Young's modulus 15% high and 31% (9 cases, and 4 with no value); index 31% high and 76% (10 cases, and 7 with no value); dielectric constant κ 4% low and 23% (13 cases, and 1 with no value). Over amorphous materials of all sorts, they were 1% high and 2% for 50 bond lengths, and 1% high and 13% for 53 coordination numbers. The index did no better than predicting no change. No formation energy or thermal conductivity was compared.", "properties": {"Young's modulus": {"bar": "missed, with an error in a change of 31%, against a bar of 22% and 143% for predicting no change", "least_change_taken_as_resolved": "37%"}, "dielectric constant κ": {"bar": "missed, with an error in a change of 23%, against a bar of 15% and 40% for predicting no change", "least_change_taken_as_resolved": "27%"}, "mean bond length": {"bar": "missed, with an error in a change of 2.7% among films, against a bar of 2% and 22% for predicting no change", "least_change_taken_as_resolved": "4%"}, "mean coordination number": {"bar": "missed, with an error in a change of 13% (15% among films), against a bar of 10% and 69% for predicting no change", "least_change_taken_as_resolved": "17%"}}, "failed": {"refractive index": "an error in a change of 76%, against a bar of 3.5% and 18% for predicting no change"}}, "caution": "Some of these results are doubtful; see the notes after them.", "atoms_in_the_cell": {"C": 6, "H": 24, "Si": 89}, "density_g_per_cm3": 2.28, "youngs_modulus_gpa": 103.78, "mean_coordination": 4.0, "mean_bond_length_angstrom": 2.311, "formation_energy_ev_per_atom": 0.236, "pressure_gpa": 3.018, "bulk_modulus_gpa": 72.222, "shear_modulus_gpa": 41.166, "hse06_gap_between_levels_at_gamma_ev": 0.418, "failures": ["It gave no response to a field. The electrons didn't reach self-consistency."], "structure_from_the_learned_potential": {"cubic_cell_side_angstrom": 12.365, "positions_angstrom": {"C": [[6.59, 1.624, 5.16], [5.992, 3.965, 5.947], [7.082, 3.012, 5.482], [2.416, 10.127, 3.623], [4.67, 3.898, 5.182], [5.722, 11.284, 8.092]], "H": [[6.55, 11.656, 7.496], [10.932, 10.814, 4.651], [7.869, 2.961, 6.24], [6.371, 1.555, 7.964], [5.816, 3.794, 7.01], [5.984, 10.926, 4.833], [5.131, 12.138, 8.415], [6.369, 4.992, 5.886], [6.128, 1.14, 6.021], [9.025, 0.354, 3.98], [4.85, 3.757, 4.116], [7.995, 11.681, 5.94], [5.08, 10.681, 7.447], [4.709, 2.296, 2.816], [3.263, 7.852, 9.469], [8.325, 5.264, 6.596], [7.562, 3.421, 4.591], [4.171, 4.87, 5.275], [9.646, 2.473, 8.283], [1.323, 10.578, 6.04], [6.447, 12.224, 2.89], [7.415, 0.997, 4.836], [4.083, 11.997, 6.22], [5.865, 1.641, 4.348]], "Si": [[1.573, 4.751, 8.326], [11.346, 8.618, 6.161], [11.529, 6.394, 3.513], [6.166, 8.106, 8.54], [4.167, 9.086, 0.255], [8.724, 0.077, 9.543], [7.204, 7.397, 4.631], [1.589, 11.821, 12.159], [10.517, 9.008, 9.394], [3.183, 1.687, 9.868], [6.91, 6.103, 9.448], [11.386, 0.788, 6.46], [0.628, 7.865, 11.503], [11.412, 11.175, 9.508], [10.207, 0.734, 3.144], [0.321, 2.637, 0.825], [7.433, 7.05, 0.878], [0.743, 4.798, 10.562], [7.436, 8.58, 6.656], [10.741, 3.965, 0.739], [3.816, 11.332, 3.127], [9.961, 11.715, 7.71], [6.783, 4.836, 2.202], [5.061, 7.774, 3.627], [9.218, 8.538, 11.171], [10.674, 5.185, 10.825], [7.58, 2.635, 1.976], [5.255, 1.84, 10.863], [3.72, 2.498, 1.724], [11.871, 3.736, 8.031], [8.57, 5.381, 8.058], [1.895, 9.535, 0.137], [5.18, 0.124, 0.017], [0.892, 8.934, 7.524], [9.435, 3.104, 11.27], [5.223, 7.057, 0.041], [1.365, 7.147, 3.171], [10.941, 8.089, 0.377], [8.396, 9.202, 3.79], [12.32, 7.584, 9.221], [1.366, 2.646, 11.054], [6.983, 1.694, 9.304], [11.407, 9.645, 2.093], [9.539, 9.415, 7.34], [6.184, 10.17, 9.534], [3.226, 0.284, 1.252], [8.448, 6.308, 11.272], [7.513, 9.344, 1.672], [4.728, 6.033, 2.102], [9.795, 2.964, 2.664], [2.405, 5.581, 1.876], [2.943, 8.448, 4.381], [8.508, 5.833, 3.411], [1.755, 3.471, 2.545], [4.699, 5.118, 8.966], [8.643, 3.281, 9.045], [10.404, 11.601, 1.418], [10.639, 0.897, 10.641], [6.862, 0.438, 1.587], [3.351, 3.239, 8.132], [2.72, 11.748, 10.13], [10.301, 4.581, 4.504], [11.744, 12.062, 4.497], [11.575, 3.051, 5.833], [3.345, 2.674, 5.815], [8.275, 11.26, 0.61], [1.3, 9.326, 2.327], [1.564, 11.341, 4.775], [4.1, 5.459, 11.179], [1.983, 6.04, 12.001], [11.338, 6.277, 6.171], [5.266, 9.657, 2.24], [3.42, 0.368, 5.118], [8.106, 10.582, 10.78], [7.305, 10.506, 5.357], [4.606, 10.682, 11.051], [3.996, 7.279, 8.29], [10.828, 5.786, 8.478], [10.238, 6.154, 1.571], [5.016, 3.611, 12.299], [7.395, 3.952, 0.064], [2.549, 7.679, 6.507], [1.364, 3.61, 4.946], [1.153, 11.057, 8.562], [12.288, 1.881, 9.355], [1.086, 0.827, 7.572], [1.272, 5.721, 6.193], [10.629, 8.563, 3.958], [11.902, 0.487, 0.21]]}}, "structure_relaxed_by_dft": {"cubic_cell_side_angstrom": 12.365, "positions_angstrom": {"C": [[6.563, 1.632, 5.183], [5.968, 3.957, 6.013], [7.06, 3.017, 5.527], [2.44, 10.127, 3.595], [4.645, 3.89, 5.241], [5.725, 11.299, 8.048]], "H": [[6.554, 11.68, 7.451], [10.956, 10.786, 4.688], [7.85, 2.946, 6.288], [6.427, 1.516, 7.972], [5.786, 3.747, 7.074], [5.95, 10.875, 4.798], [5.121, 12.149, 8.376], [6.337, 4.993, 5.981], [6.104, 1.136, 6.045], [8.998, 0.255, 4.046], [4.828, 3.79, 4.166], [7.935, 11.692, 5.922], [5.088, 10.678, 7.408], [4.709, 2.359, 2.82], [3.23, 7.892, 9.476], [8.343, 5.278, 6.558], [7.54, 3.448, 4.64], [4.123, 4.854, 5.361], [9.718, 2.432, 8.295], [1.21, 10.611, 5.963], [6.402, 12.166, 2.98], [7.386, 1.005, 4.84], [4.007, 11.914, 6.253], [5.823, 1.664, 4.378]], "Si": [[1.573, 4.801, 8.345], [11.336, 8.626, 6.147], [11.556, 6.402, 3.472], [6.157, 8.109, 8.528], [4.2, 9.096, 0.231], [8.813, 0.132, 9.549], [7.221, 7.424, 4.6], [1.611, 11.831, 12.189], [10.498, 8.974, 9.334], [3.212, 1.685, 9.886], [6.902, 6.106, 9.423], [11.469, 0.762, 6.443], [0.626, 7.921, 11.461], [11.482, 11.064, 9.424], [10.135, 0.662, 3.163], [0.305, 2.65, 0.808], [7.456, 6.969, 0.845], [0.795, 4.847, 10.613], [7.419, 8.57, 6.633], [10.642, 3.866, 0.815], [3.858, 11.34, 3.127], [9.987, 11.736, 7.67], [6.765, 4.835, 2.241], [5.067, 7.784, 3.619], [9.266, 8.707, 11.189], [10.697, 5.462, 10.826], [7.561, 2.579, 2.023], [5.296, 1.834, 10.855], [3.69, 2.489, 1.742], [11.906, 3.706, 8.061], [8.552, 5.356, 8.026], [1.926, 9.545, 0.105], [5.228, 0.13, 0.032], [0.91, 8.919, 7.472], [9.261, 3.604, 11.281], [5.217, 7.039, 0.02], [1.379, 7.175, 3.156], [10.96, 8.11, 0.374], [8.425, 9.221, 3.751], [12.313, 7.583, 9.167], [1.399, 2.678, 11.047], [7.044, 1.709, 9.307], [11.426, 9.661, 2.083], [9.512, 9.432, 7.302], [6.206, 10.19, 9.494], [3.267, 0.271, 1.252], [8.482, 6.507, 11.173], [7.521, 9.298, 1.642], [4.714, 6.049, 2.099], [9.744, 2.905, 2.753], [2.397, 5.574, 1.896], [2.952, 8.447, 4.386], [8.503, 5.809, 3.417], [1.712, 3.464, 2.551], [4.667, 5.127, 8.978], [8.712, 3.256, 9.027], [10.374, 11.583, 1.404], [10.861, 0.644, 10.558], [6.842, 0.384, 1.683], [3.332, 3.242, 8.161], [2.717, 11.746, 10.15], [10.34, 4.586, 4.539], [11.738, 12.043, 4.452], [11.597, 3.035, 5.858], [3.322, 2.63, 5.852], [8.239, 11.247, 0.61], [1.315, 9.337, 2.287], [1.547, 11.349, 4.709], [4.066, 5.458, 11.177], [1.983, 6.122, 12.05], [11.316, 6.269, 6.14], [5.281, 9.658, 2.227], [3.406, 0.336, 5.141], [8.086, 10.676, 10.758], [7.292, 10.495, 5.322], [4.652, 10.706, 11.041], [3.976, 7.295, 8.308], [10.796, 5.731, 8.482], [10.237, 6.156, 1.557], [4.905, 3.585, 12.294], [7.247, 3.849, 0.144], [2.565, 7.647, 6.489], [1.362, 3.593, 4.952], [1.233, 11.028, 8.512], [0.035, 1.834, 9.321], [1.206, 0.796, 7.526], [1.277, 5.707, 6.179], [10.657, 8.567, 3.939], [11.904, 0.484, 0.259]]}}, "notes_on_the_results": {"known_limit": "A later test found that the cells of amorphous Si₇₅H₂₀C₅ at 2.280 g/cm³ (a packing of 101) have partly unmixed. On average, Si is 94% of the atoms in a cell's richer half and 59% in the other, where a random mix would give about 82% and 68%. The means over the cells may therefore depend on their size, and needn't be a uniform film's. "}, "run_times": ["melt and quenches on learned NEPs in LAMMPS, and an anneal on PET-MAD-S 1.6, 6 runs (119 to 120 atoms): 3,176 to 5,614 s each on 4 vCPUs (AMD EPYC, Intel Xeon).", "r²SCAN+rVV10 relaxation in VASP, 6 runs (119 to 120 atoms): 429 to 1,180 s each on 16 vCPUs (AMD EPYC, Intel Xeon).", "r²SCAN response to a field in VASP, with no result, 3 runs: 106 to 3,780 s each on 16 vCPUs (AMD EPYC, Intel Xeon).", "r²SCAN+rVV10 elastic constants in VASP, 6 runs (119 to 120 atoms): 834 to 2,376 s each on 16 vCPUs (AMD EPYC).", "HSE06 levels in VASP, 4 runs (119 to 120 atoms): 123 to 148 s each on 16 vCPUs (AMD EPYC, Intel Xeon).", "r²SCAN optical spectrum in VASP, 4 runs (119 to 120 atoms): 680 to 1,256 s each on 16 vCPUs (AMD EPYC, Intel Xeon).", "r²SCAN response to a field in VASP (120 atoms): 1,167 s on 16 vCPUs (Intel Xeon).", "r²SCAN+rVV10 force constants in VASP (120 atoms): 978 s on 16 vCPUs (AMD EPYC)."]}